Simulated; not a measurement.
{"formula": "MgNiAl4", "space_group": "Pmma", "property": "vacancy", "of": {"defect": "Al vacancy", "site": ["Al", "2f", 0.25, 0.5, 0.0588], "charge": 0}, "method": {"name": "r²SCAN supercell, relaxed in a fixed cell", "program": "dft", "known_error": "In 25 pure metals the vacancy's energy was 0.3 eV from the measured one on average and up to 1.1 eV off; no alloy or metallic compound was checked, and of magnetic compounds only two oxides, whose O vacancies were 0.3 and 0.9 eV too high."}, "notes": ["It is in a supercell of 48 atoms that repeats every 10.1 Å.", "In the compound the chemical potential of Al is at most its element's, and wherever it is lower, the vacancy costs less by as much.", "An element's sites are numbered in the order in which the structure lists them."], "values": {"formation_energy_with_its_atom_put_in_its_element_eV": 0.99, "the_same_with_no_atom_moved_eV": 1.37, "element_as": "fcc Al (space group Fm-3m)", "change_of_net_moment_muB": 0.0}, "structure": {"cell": {"a": 7.68, "b": 3.865, "c": 6.524}, "sites": [["Mg", "2e", 0.25, 0, 0.4042], ["Ni", "2e", 0.25, 0, 0.7997], ["Al", "2a", 0, 0, 0], ["Al", "2f", 0.25, 0.5, 0.0588], ["Al", "4j", 0.0637, 0.5, 0.6945]], "relaxed_in": "r²SCAN", "starting_structure": "a calculated one from the Alexandria database"}, "ground_state": {"method": "r²SCAN", "program": "dft", "energy_above_hull_meV_per_atom": 0, "magnetic_order": "none"}, "notes_on_the_results": {"notes": ["Of the sites that DFT relaxed, the cheapest is Al2.", "Relaxing moves the nearest atoms: 2 Ni by 0.12 Å outwards; 8 Al by between 0.12 Å inwards and 0.08 Å outwards; 2 Mg by 0.18 Å inwards.", "A learned potential (PET-OMat) gave DFT its first guesses. It also pushed the atoms around this vacancy to look for other minima, and the lowest that it reached in that way led DFT to a higher form. Also relaxed: Al2 from a pushed guess, 0.02 eV higher (its largest move is Ni's 2.58 Å and its shortest new contact is Al–Ni at 2.60 Å); Al1, 0.33 eV higher (its largest move is Al's 0.10 Å); Al3 from its first guess, 0.53 eV higher (its largest move is Al's 0.17 Å); Al3 from a pushed guess, 0.58 eV higher. Part of that comparison is only on the relaxation's coarser k-points."]}, "run_times": {"this_property": ["The learned potential PET-OMat, relaxations of a supercell with a vacancy (47 atoms, 3 defect positions): 46 s on 16 vCPUs (AMD EPYC).", "r²SCAN relaxation in a fixed cell, 2 runs (3×3×3 k-mesh, 4 steps): 28 s (48 atoms) and 48 s (47 atoms) on 16 vCPUs.", "r²SCAN relaxation in a fixed cell, 3 runs (47 atoms, 3×3×3 k-mesh, 4 steps): 63 s to 2.0 min each on 4 vCPUs (Intel Xeon), summing to 4.9 min.", "r²SCAN relaxation in a fixed cell (47 atoms, 3×3×3 k-mesh, 5 steps): 4 s on one H100 GPU.", "r²SCAN single point, 6 runs (47 atoms): from 18 s (3×3×3 k-mesh, spin-polarised) to 2.5 min (6×6×6 k-mesh) on 16 vCPUs, summing to 6.9 min.", "r²SCAN single point, 11 runs: from 10 s (12 atoms, 108 k-points) to 7.8 min (47 atoms, 6×6×6 k-mesh) on 4 vCPUs, summing to 26 min.", "Together these used 4.4 vCPU-hours and 4 s of an H100.", "Its runs, timed or not, include those on the perfect crystal, but not any shared ones behind its element's energy."]}}